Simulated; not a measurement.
{"formula": "YAg2F6", "space_group": "C2/m", "property": "magnetic ordering temperature, exchange couplings and magnons", "method": {"name": "r²SCAN fit to collinear orders' energies, with a classical Monte Carlo", "program": "The DFT code and UppASD 6.0.2", "known_error": "Our tests had too few crystals with such spins to give its error."}, "notes": ["These values belong to the calculated collinear order, which may well not be the real one, and another order would have others.", "The Curie–Weiss temperature is much rougher than an ordering temperature, and can have the wrong sign where couplings compete.", "A coupling's neighbours are the number of such pairs that an atom of its first site has, on average.", "The model lacks the coupling between spins two steps apart along a row of neighbours that repeats every 3.94 Å. Where other fits of ours had such a coupling, it made 23 of 149 otherwise stable orders unstable, so a spiral isn't ruled out for the crystal.", "With the same couplings, quantum spins S would have mean-field and Curie–Weiss temperatures (S + 1)/S times as large as these classical ones.", "The remaining notes are on the crystal's structure and ground state.", "r²SCAN can choose the wrong magnetic order, or give one to a crystal that really has none."], "caution": "Some of these results are doubtful; see the notes after them.", "structure": {"cell": {"a": 12.171, "b": 3.944, "c": 7.149, "beta": 124.89}, "sites": [["Ag", "4i", 0.1753, 0, 0.6305], ["Y", "2a", 0, 0, 0], ["F", "4i", 0.0237, 0, 0.7069], ["F", "4i", 0.2035, 0, 0.3305], ["F", "4i", 0.3864, 0, 0.9633]], "relaxed_in": "r²SCAN", "starting_structure": "a calculated one from the Alexandria database"}, "values": {"curie_temperature_K": null, "mean_field_temperature_K": null, "curie_weiss_temperature_K": 326, "model_keeps_the_order": true, "magnon_bandwidth_meV": null, "mean_spins_with_what_they_induce_μB": {"Ag": 0.5}, "chief_couplings": [{"pair": "Ag–Ag", "distance_Å": 3.55, "neighbours": 1, "J_meV": 82.4}, {"pair": "Ag–Ag", "distance_Å": 3.94, "neighbours": 2, "J_meV": 0.7}, {"pair": "Ag–Ag", "distance_Å": 4.91, "neighbours": 2, "J_meV": -0.6}, {"pair": "Ag–Ag", "distance_Å": 5.31, "neighbours": 2, "J_meV": -0.6}, {"pair": "Ag–Ag", "distance_Å": 6.4, "neighbours": 4, "J_meV": 0.4}, {"pair": "Ag–Ag", "distance_Å": 6.5, "neighbours": 4, "J_meV": 0.31}]}, "ground_state": {"method": "r²SCAN", "program": "dft", "energy_above_hull_meV_per_atom": 95, "magnetic_order": "ferromagnetic", "kind_of_order_is_decided_in_this_method": false}, "notes_on_the_results": {"notes": ["Those differ slightly, which adds to the error of any difference between the runs, and can by itself fail a check.", "The couplings are from the energies of collinear orders, with the relaxed crystal held. 15 runs were made, in cells of up to 18 atoms, of which 2 are left out, for moments that changed their sizes or directions. The k-meshes have 60 to 135 points.", "They are fitted to E = −Σ J e·e over pairs of unit vectors, so a positive J favours parallel spins. There are 7 couplings, out to 6.5 Å, which take in those of longer bonds. Of the couplings, 1 is too small to tell from none, and taken as none. The fit misses the energies by 0.02 meV per spin, where those energies span 85 meV per spin. Divalent silver is like divalent copper, for which KCuF₃ came out over four times too warm, and it has hardly been tested here.", "All of one atom's couplings add up to: Ag +84.3 meV.", "In the model this order is stable against every small turn, so no spiral, canting or other order lies lower.", "In a classical Monte Carlo (UppASD) it is disordered even at a twenty-fifth of the 326 K of mean field, so no ordering temperature or magnons are given. Its couplings of over a twentieth of the strongest join the spins only into small groups.", "The remaining notes are on the crystal's structure and ground state.", "The magnetic order is undecided, since the lowest states are too close to rank with confidence.", "The gap depends on the order: in r²SCAN and on the same k-points, another state, with opposed spins and no net moment, has a gap that is 0.09 eV wider.", "Without a U, the gap in r²SCAN of a compound with moments on an open d shell can be several times too narrow."]}, "run_times": {"this_property": ["r²SCAN single point (9 atoms, 135 k-points, spin-polarised): 55 s on 4 vCPUs (AMD EPYC).", "r²SCAN single point (18 atoms, 80 k-points, spin-polarised): 63 s on 16 vCPUs (AMD EPYC).", "r²SCAN single point, 12 runs (18 atoms, spin-polarised): from 9 s to 22 s (both of those: 80 k-points) on 16 vCPUs, summing to 2.6 min.", "r²SCAN single point (9 atoms, 135 k-points, spin-polarised): 13 s on 4 vCPUs (AMD EPYC).", "UppASD, classical Heisenberg Monte Carlo temperature scan with the model's ground state and spin waves (2 spins and 15 couplings per cell, supercells of some thousands of spins): 9 s on 16 vCPUs (AMD EPYC).", "Together these used 66 vCPU-minutes."]}}